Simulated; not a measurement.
{"formula": "Rh2Al8Ge", "space_group": "C2/m", "property": "plasma frequency and Fermi velocity", "method": {"name": "r²SCAN", "program": "The DFT code and BoltzTraP2 26.3.1", "known_error": "In our tests on 28 metals, its plasma frequencies missed the measured ones by 13% in the median and were mostly too high, most of all in the magnets Fe and FeSn, at 1.7 and 2.6 times the measured."}, "notes": ["BoltzTraP2 interpolated the bands from 979 irreducible k-points. The sums over the Fermi surface are at 300 K, without spin–orbit coupling. The plasma frequency is Drude's, unscreened. All electrons are taken to have one mean free path λ, which isn't calculated. Correlations that make electrons heavier are left out."], "structure": {"cell": {"a": 6.954, "b": 14.092, "c": 4.721, "beta": 132.53}, "sites": [["Rh", "4g", 0, 0.3431, 0], ["Al", "4h", 0, 0.1041, 0.5], ["Al", "4i", 0.4455, 0, 0.6963], ["Al", "8j", 0.2468, 0.3145, 0.75], ["Ge", "2a", 0, 0, 0]], "relaxed_in": "r²SCAN", "starting_structure": "a calculated one from the Alexandria database"}, "values": {"plasma_frequency_eV": 4.5, "rms_fermi_velocity_1e5_m_per_s": 6.99, "resistivity_times_mean_free_path_1e-16_ohm_m2": 18.4, "lowest_plasma_frequency_eV": 4.13, "highest_plasma_frequency_eV": 4.97, "resistivity_times_mean_free_path_along_best_axis_1e-16_ohm_m2": 15.2, "resistivity_times_mean_free_path_along_worst_axis_1e-16_ohm_m2": 24.3}, "ground_state": {"method": "r²SCAN", "program": "dft", "energy_above_hull_meV_per_atom": 80, "magnetic_order": "none"}, "notes_on_the_results": {"notes": ["The plasma frequency is 4.97 eV at 2° from the normal to the bc plane, 4.34 along b and 4.13 at 2° from c, with a root mean square of 4.50. On their own k-mesh, these sums have 0.25 states per eV and atom at the Fermi level.", "The resistivity times λ is 15.2 × 10⁻¹⁶ Ω m² normal to the bc plane, 17.8 along b and 24.3 along c, with a harmonic mean of 18.4."]}, "run_times": {"this_property": ["r²SCAN single point with band energies, 5 runs (11 atoms, 240 k-points): from 8 s (bands at 154 k-points) to 15 s (bands at 979 k-points) on 16 vCPUs (AMD EPYC), summing to 54 s.", "BoltzTraP2, band interpolation and Boltzmann transport, 3 runs (11 atoms, 5 bands): from 9 s (154 irreducible k-points) to 16 s (979 irreducible k-points) on 4 vCPUs (AMD EPYC), summing to 39 s.", "Together these used 17 vCPU-minutes."]}}